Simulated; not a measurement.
{"fragment": "HiPr-amd", "formula": "C8H18N2", "abbreviations": {"HiPr-amd": "N,N'-diisopropylacetamidine, C8H18N2"}, "face": "θ-CuAl₂(101)", "about": "Part of a network of reactions for the thermal atomic layer deposition of CuAl2 on itself. The slab was cut from the crystal at rev-vdW-DF2's lattice (a = 6.044, c = 4.870 Å), and is 6.3 Å thick, with its lowest 42% of atoms held and Al and Cu outermost. In rev-vdW-DF2 its surface energy is 20% above that of the lowest face that was tried, (001), at chemical potentials midway between those of the film's equilibria with its two neighbouring solids. In rev-vdW-DF2's tests of this slab with Cl, CO and an adatom, a finer k-mesh than the energies' moved an energy of adsorption by up to 0.03 eV (2.5%), a wider cell (where the site was the same) by 0.01 eV (1.1%), and more held layers by 0.11 eV (10.4%), where the percentages are of those energies' mean size. By rev-vdW-DF2's static energies this ending would take up more Al even at the film's Al-poor limit, so a lone fragment here binds to a face that would probably be partly covered. The film is taken to be this form of the crystal, though it may grow in another, or be amorphous.", "method": "Plane-wave PAW DFT. rev-vdW-DF2 made the structures and vibrations, from starts that learned potentials proposed, and r²SCAN+rVV10, optB88-vdW and RPBE are single points on those structures. optB88-vdW is close kin to rev-vdW-DF2, so their agreement shows little, and RPBE has no dispersion, so it binds large fragments too weakly. A star marks what is adsorbed. Each fragment is alone in its cell on a clean face, where a film that grows is crowded and rough. Energies are electronic, with no zero-point energy unless they say so. The slab is Al64Cu32, with its lowest 40 atoms held, in a cell of 1.88 nm² by 27.5 Å, with a dipole correction. Its k-mesh is 2×2 shifted for structures and 2×2 shifted for energies, which are extrapolated from a Gaussian smearing of 0.2 eV. Each energy had a search for lower electronic states. rev-vdW-DF2's also tested for a magnet, and the other methods have spin only where it found one. Free molecules and solids were relaxed in rev-vdW-DF2 too, in cells and meshes of their own, and each method has one cutoff for them and the slab. Atoms count as bonded within 1.22 times the sum of their covalent radii plus 0.1 Å, and hollows of different stacking aren't told apart. Wavenumbers are with the slab held still, so by the reduced mass the stretch of a bond to one of its atoms is too low, by up to about half where that atom is much the lighter.", "search": "The learned potential PET-MAD relaxed 112 starts, which were made by docking it at random sites. It then tried 96 changes to the lowest. Another learned potential relaxed 144 more starts. DFT relaxed 4 of the proposed structures.", "known_errors": ["Against 9 binding energies of H, O and small molecules on Ru, Rh and Ir, derived from measurements, the mean absolute error was 0.33 eV (29% of the mean size) in rev-vdW-DF2, 0.49 (43%) in r²SCAN+rVV10, 0.33 (29%) in optB88-vdW and 0.29 (25%) in RPBE. In rev-vdW-DF2, all of them were too strong. RPBE's error is mostly that of NH₃ and two alkanes, which it binds too weakly or not at all. In rev-vdW-DF2, 7 differences between them of over 0.2 eV (0.61 on average) were 25% off, and 100% had the right sign. So rev-vdW-DF2 missed our pass mark (0.2 eV and 25%, with differences under 50% off and 85% right in sign). Trends between faces are barely tested. No measured case had a halogen, a precursor or a large ligand, or was on Mo or a compound.", "A random 75 early fragments were searched again, about three times as hard and from another seed. In rev-vdW-DF2 that found a state over 0.1 eV lower (3% of a mean formation energy) in 6 of them, by at most 0.8 eV. The larger ones among them had had about 50 to 65 starts on PET-MAD, where later ones have 112."], "adsorption_energy_eV": {"reaction": "HiPr-amd(g) → HiPr-amd*", "rev-vdW-DF2": -1.44, "r²SCAN+rVV10": -1.71, "optB88-vdW": -1.53, "RPBE": -0.2, "range": "1.51 eV, 124% of their mean size (0.27 eV without RPBE)", "signs": "agree"}, "formation_energy_eV": {"reaction": "8 CH4(g) + 2 NH3(g) → HiPr-amd* + 10 H2(g)", "rev-vdW-DF2": 5.26, "r²SCAN+rVV10": 5.89, "optB88-vdW": 5.1, "RPBE": 8.05, "range": "2.95 eV, 49% of their mean size (0.79 eV without RPBE)", "signs": "agree"}, "desorption": {"about": "Whole, by detailed balance with an ideal gas, assuming that every collision sticks with no barrier, on 15 sites a nm². It may react sooner. The adsorbate's atoms vibrate harmonically on a rigid slab, with imaginary modes and those under 50 cm⁻¹ raised to that, which understates the entropy of what is loosely bound.", "°C": [200, 300, 400], "rev-vdW-DF2_zero_point_change_on_adsorbing_eV": 0.07, "free_energy_of_adsorption_at_10_Pa_eV": {"rev-vdW-DF2": [0.07, 0.37, 0.66], "r²SCAN+rVV10": [-0.21, 0.09, 0.39], "optB88-vdW": [-0.03, 0.27, 0.56]}, "log10_rate_constant_per_s": {"rev-vdW-DF2": [4.6, 7.0, 8.7], "r²SCAN+rVV10": [1.6, 4.6, 6.6], "optB88-vdW": [3.5, 6.2, 8.0], "range": [3.0, 2.4, 2.1]}, "unbound_at_this_structure_or_too_weakly_bound_for_a_rate_in": ["RPBE"]}, "in_rev-vdW-DF2": {"bonded": "N to 1 Al", "bonds_to_the_slab_Å": {"N6–Al(s)": [1.98]}, "own_bonds_Å": {"C1–C5": 1.5, "C5–N6": 1.32, "N6–C7": 1.49, "C7–C9": 1.53, "C7–C13": 1.54, "C5–N17": 1.35, "N17–C19": 1.47, "C19–C21": 1.53, "C19–C25": 1.53}, "bader_charge_e": -0.15, "bader_charges_e": {"C1": 0.0, "C5": 1.06, "N6": -1.35, "C7": 0.3, "C9": 0.01, "C13": 0.0, "N17": -1.11, "C19": 0.37, "C21": 0.02, "C25": 0.03}, "work_function_eV": {"clean": 4.58, "with_it": 3.27}, "largest_move_of_a_slab_atom_Å": 0.13, "wavenumbers_cm-1": "35 43 55 65 68 95 108 122 131 150 158 178 216 229 234 265 296 309 377 401 425 433 460 511 541 622 664 784 829 879 907 910 929 932 938 989 1009 1028 1095 1116 1120 1143 1155 1169 1285 1301 1311 1347 1349 1357 1359 1372 1378 1398 1412 1416 1420 1429 1435 1436 1440 1448 1454 1458 1470 1598 2833 2913 2934 2938 2940 2942 2979 2979 3002 3005 3008 3008 3010 3011 3016 3021 3034 3479", "structure_Å": "C1 0.00 0.00 2.39; H2 -0.17 0.25 1.33; H3 -0.21 -1.07 2.51; H4 -0.73 0.57 2.99; C5 1.40 0.34 2.79; N6 2.23 0.87 1.91; C7 3.62 1.27 2.27; H8 4.09 1.51 1.29; C9 3.63 2.57 3.08; H10 3.07 3.35 2.55; H11 4.67 2.91 3.20; H12 3.19 2.44 4.08; C13 4.49 0.16 2.88; H14 4.48 0.13 3.98; H15 5.54 0.35 2.59; H16 4.22 -0.83 2.49; N17 1.74 0.11 4.08; H18 2.71 0.28 4.33; C19 0.98 -0.69 5.04; H20 -0.09 -0.53 4.84; C21 1.31 -2.18 4.88; H22 1.11 -2.53 3.86; H23 2.37 -2.37 5.10; H24 0.70 -2.79 5.58; C25 1.29 -0.18 6.45; H26 0.73 -0.76 7.19; H27 2.36 -0.30 6.67; H28 1.02 0.88 6.55; Al(s) 1.87 1.32 0.02"}, "run_times": ["a search for a fragment's poses with the learned potential PET-MAD (124 atoms): 1,387 s on 16 vCPUs (AMD EPYC).", "relaxations with a learned potential, and not DFT (124 atoms): 14 s on one shared H100.", "rev-vdW-DF2 relaxation of a slab, 5 runs (96 to 124 atoms): 142 to 802 s each on 16 vCPUs (AMD EPYC, Intel Xeon).", "rev-vdW-DF2 single point on a slab, with a search for lower electronic states, 3 runs (96 to 124 atoms): 43 to 300 s each on 16 vCPUs (AMD EPYC, Intel Xeon).", "r²SCAN+rVV10 single point on a slab, with a search for lower electronic states, 2 runs (96 to 124 atoms): 154 to 227 s each on 16 vCPUs (AMD EPYC, Intel Xeon).", "optB88-vdW single point on a slab, with a search for lower electronic states, 2 runs (96 to 124 atoms): 50 to 51 s each on 16 vCPUs (AMD EPYC, Intel Xeon).", "RPBE single point on a slab, with a search for lower electronic states, 2 runs (96 to 124 atoms): 25 to 38 s each on 16 vCPUs (AMD EPYC).", "rev-vdW-DF2 force constants of an adsorbate by finite differences in the DFT code, 5 runs (124 atoms): 742 to 2,205 s each on 16 vCPUs (AMD EPYC, Intel Xeon)."]}